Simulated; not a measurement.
{"formula": "FeInO3", "space_group": "P6_3/mmc", "property": "phonon spectrum", "method": {"name": "harmonic phonons by finite displacements in r²SCAN+U", "program": "The DFT code for the forces and phonopy 4.13 for the interpolation, with our own scripts for the force constants and sums", "known_error": "In our tests of r²SCAN on magnetic insulators, mostly with a U, the highest optical frequency at Γ, without any longitudinal shift, was typically 1% from the measured one and at worst 35% (17 crystals), and the entropy, which lacks the spins' part, up to 22% too low (4)."}, "notes": ["The force constants are from frozen waves at 12 distinct wavevectors, on a superlattice that is at least 11 Å across.", "In its magnetic state the force constants repeat in a cell 2 times the primitive one, in which modes are counted.", "The LO–TO splitting is from Born charges and ε∞ found by perturbation theory with PBEsol+U, on the crystal as relaxed in PBEsol+U, with a U of 3.5 eV on Fe, so the longitudinal modes and the highest frequency are less sure than the rest.", "The modes are counted in a larger cell than the crystal's primitive one, and each wave holds several of the crystal's own. So Γ, the zone's boundary and a wave that doubles the cell are here the larger cell's, and no frequency counts as the crystal's value at one of those.", "The sums over the modes are given whether or not the crystal survives to each temperature, and leave out anharmonicity, thermal expansion and the spins' part.", "An instability between the calculated wavevectors could be missed, as could a weak one to a uniform strain.", "The Debye temperature is that of a Debye spectrum with the same mean frequency, and can lie far from the usual one, which rests on the sound waves.", "The dispersion's lines are in the reciprocal axes of the conventional cell, and run from Γ up to the wave that doubles the cell in which modes are counted, so each point also has the modes that are folded onto it. A point with * is interpolated, which is least sure for the lowest branches, and can make a real mode imaginary. At ζ = 0 the longitudinal modes have their shift for that direction. The moments make some equivalent directions unlike. Each line is only one of those, and its indices don't say which.", "Wavevectors q are in the reciprocal axes of the conventional cell.", "The remaining notes are on the crystal's structure and ground state.", "In our tests on oxides, the gap in r²SCAN with a U missed measured ones by 0.5 eV on average, and was about as often too wide as too narrow.", "r²SCAN+U can choose the wrong magnetic order, or give one to a crystal that really has none."], "caution": "The crystal's structure or ground state is in some doubt; see the notes after the results.", "structure": {"cell": {"a": 3.342, "c": 12.221}, "sites": [["Fe", "2c", "1/3", "2/3", 0.25], ["In", "2a", 0, 0, 0], ["O", "2b", 0, 0, 0.25], ["O", "4f", "1/3", "2/3", 0.0856]], "relaxed_in": "r²SCAN+U (U = 2.5 eV on Fe)", "starting_structure": "a measured one from the Crystallography Open Database"}, "values": {"has_imaginary_modes": false, "highest_frequency_cm-1": 664, "dispersion_in_the_larger_cell_cm-1": {"(ζ, 0, 0)": {"ζ = 0": [0, 0, 0, 79, 80, 85, 104, 105, 105, 125, 127, 129, 139, 152, 156, 173, 179, 188, 203, 216, 253, 264, 270, 319, 319, 326, 338, 338, 339, 362, 362, 364, 366, 367, 367, 368, 390, 407, 410, 413, 425, 428, 443, 444, 489, 506, 507, 508, 512, 535, 546, 555, 558, 560, 606, 614, 621, 638, 648, 654], "ζ = 1/4*": [79, 81, 85, 103, 115, 122, 128, 137, 155, 160, 164, 165, 175, 199, 206, 207, 224, 226, 238, 244, 248, 269, 278, 278, 282, 313, 313, 325, 337, 344, 346, 362, 377, 381, 386, 391, 396, 400, 409, 418, 433, 456, 464, 465, 472, 492, 500, 506, 510, 517, 525, 546, 553, 554, 569, 604, 636, 638, 656, 660], "ζ = 1/2": [85, 85, 105, 105, 125, 125, 139, 139, 155, 155, 173, 173, 178, 178, 218, 218, 253, 253, 265, 265, 268, 268, 318, 318, 323, 323, 338, 338, 338, 338, 342, 342, 395, 395, 402, 402, 412, 412, 424, 424, 428, 428, 443, 443, 503, 503, 504, 504, 520, 520, 526, 526, 535, 535, 545, 545, 640, 640, 642, 642]}, "(ζ, ζ, 0)": {"ζ = 0": [0, 0, 0, 79, 80, 85, 104, 105, 105, 125, 127, 129, 139, 152, 156, 173, 179, 188, 203, 216, 253, 264, 270, 319, 319, 326, 337, 338, 339, 362, 363, 364, 366, 367, 367, 368, 390, 407, 410, 413, 425, 428, 439, 444, 489, 506, 507, 508, 526, 535, 546, 555, 556, 560, 606, 614, 622, 638, 640, 654], "ζ = 1/3*": [74, 83, 100, 106, 123, 130, 137, 157, 171, 171, 172, 188, 207, 207, 208, 228, 229, 246, 259, 260, 261, 261, 266, 276, 283, 296, 328, 337, 345, 350, 359, 365, 379, 380, 380, 382, 382, 399, 411, 434, 452, 456, 464, 468, 480, 492, 498, 502, 506, 516, 522, 523, 547, 551, 567, 593, 629, 631, 657, 660], "ζ = 1/2": [85, 85, 105, 105, 125, 125, 139, 139, 155, 155, 173, 173, 178, 178, 218, 218, 253, 253, 265, 265, 268, 268, 318, 318, 323, 323, 338, 338, 338, 338, 342, 342, 395, 395, 402, 402, 412, 412, 424, 424, 428, 428, 443, 443, 503, 503, 504, 504, 520, 520, 526, 526, 535, 535, 545, 545, 640, 640, 642, 642]}, "(0, 0, ζ)": {"ζ = 0": [0, 0, 0, 79, 80, 85, 104, 105, 105, 125, 127, 129, 139, 152, 156, 173, 179, 188, 216, 237, 253, 264, 270, 319, 326, 337, 338, 339, 362, 362, 363, 364, 366, 367, 367, 368, 390, 407, 408, 410, 413, 425, 428, 444, 505, 507, 507, 508, 535, 546, 553, 555, 559, 560, 606, 614, 619, 635, 638, 654], "ζ = 1/4*": [25, 25, 47, 69, 69, 88, 102, 110, 112, 125, 126, 127, 128, 136, 161, 177, 178, 204, 209, 234, 249, 261, 283, 314, 328, 336, 340, 340, 362, 362, 363, 363, 367, 367, 367, 368, 393, 406, 410, 411, 415, 425, 426, 440, 505, 506, 508, 510, 536, 543, 554, 555, 559, 560, 607, 611, 632, 636, 637, 655], "ζ = 1/2": [49, 49, 49, 49, 90, 90, 95, 95, 119, 119, 121, 121, 130, 130, 170, 170, 192, 192, 223, 223, 253, 253, 301, 301, 332, 332, 342, 342, 362, 362, 363, 363, 367, 367, 368, 368, 399, 399, 412, 412, 421, 421, 431, 431, 506, 506, 510, 510, 539, 539, 555, 555, 560, 560, 610, 610, 637, 637, 649, 649]}}, "density_of_states": {"bin_width_cm-1": 40, "percent_of_modes": [0, 2, 8, 8, 8, 6, 7, 6, 8, 10, 6, 6, 8, 8, 3, 3, 5]}, "mean_frequency_cm-1": 346, "mean_frequency_by_element_cm-1": {"Fe": 264, "In": 168, "O": 434}, "debye_temperature_of_the_mean_frequency_K": 665, "widest_gap_cm-1": 0, "zero_point_energy_meV_per_atom": 64.4, "vibrational_free_energy_meV_per_atom": {"50 K": 64, "100 K": 63, "200 K": 55, "298 K": 39, "600 K": -46, "1000 K": -215}, "vibrational_entropy_J_per_K_mol_atoms": {"50 K": 1.0, "100 K": 4.2, "200 K": 12.0, "298 K": 18.9, "600 K": 34.1, "1000 K": 46.3}, "isochoric_heat_capacity_J_per_K_mol_atoms": {"50 K": 2.5, "100 K": 7.3, "200 K": 15.3, "298 K": 19.4, "600 K": 23.3, "1000 K": 24.3}, "isochoric_specific_heat_at_298_K_J_per_g_K": 0.444, "mean_on_site_force_constant_N_per_m": {"Fe": 278, "In": 245, "O": 194}, "rms_displacement_along_one_axis_at_298_K_Å": {"Fe": 0.064, "In": 0.067, "O": 0.074}, "rms_displacement_along_one_axis_at_0_K_Å": {"Fe": 0.038, "In": 0.033, "O": 0.053}, "rms_displacement_by_axis_at_298_K_Å": {"Fe": {"c": 0.064, "perpendicular to c": 0.064}, "In": {"c": 0.081, "perpendicular to c": 0.059}, "O": {"c": 0.075, "perpendicular to c": 0.074}}}, "ground_state": {"method": "r²SCAN+U", "program": "dft", "energy_above_hull_meV_per_atom": 11, "magnetic_order": "antiferromagnetic"}, "notes_on_the_results": {"notes": ["At Γ the optical modes are at 79, 80, 85, 104, 105, 105, 125, 127, 129, 139, 152, 156, 173, 179, 188, 203, 216, 253, 264, 270, 319, 319, 326, 337, 338, 339, 362, 362, 363, 363, 366, 367, 367, 368, 390, 407, 410, 413, 425, 428, 444, 489, 505, 507, 507, 508, 535, 546, 553, 555, 559, 560, 606, 614, 635, 638 and 654 cm⁻¹. That is without the field of a longitudinal wave, which raises no mode above the highest.", "On the zone's boundary, where a wave doubles the cell, the lowest mode at each point is 49 cm⁻¹ at q = (0, 0, 1/2), 79 cm⁻¹ at q = (1/4, 1/4, 0), 79 cm⁻¹ at q = (1/4, 0, 0), 85 cm⁻¹ at q = (1/2, 0, 0), 92 cm⁻¹ at q = (1/4, 1/4, 1/2), 95 cm⁻¹ at q = (1/2, 0, 1/2) and 96 cm⁻¹ at q = (1/4, 0, 1/2). The softest has 58% of its kinetic energy on In, 23% on Fe and 20% on O, and moves the atoms mostly perpendicular to c.", "The spectrum has no gap wider than 6 cm⁻¹.", "The forces are those of its calculated antiferromagnetic order at 0 K.", "The remaining notes are on the crystal's structure and ground state.", "A non-collinear magnetic order, of which none was calculated, is likely to be lower.", "In its magnetic order, a distortion shifts atoms by up to 0.02 Å, which is averaged out in the structure that is given."]}, "run_times": {"this_property": ["r²SCAN+U single point, 112 runs (spin-polarised): from 49 s (40 atoms, 64 k-points) to 6.4 min (80 atoms, 32 k-points) on 16 vCPUs, summing to 5.2 h.", "PBEsol+U single point (40 atoms, 24 k-points, spin-polarised): 25 s on 4 vCPUs (AMD EPYC).", "PBEsol+U single point (40 atoms, 80 k-points, spin-polarised): 25 s on 16 vCPUs (AMD EPYC).", "PBEsol+U relaxation (40 atoms, 24 k-points, spin-polarised, 6 steps): 21 s on 16 vCPUs (AMD EPYC).", "PBEsol+U single point with band energies, 3 runs (40 atoms, 80 k-points, spin-polarised): from 23 s (bands at 6 k-points) to 50 s (bands at 58 k-points) on 16 vCPUs (AMD EPYC), summing to 1.7 min.", "PBEsol+U DFPT permittivity and Born charges with their ground state (40 atoms, 48 k-points, 192-point k-mesh for the field's response in a reduced basis, spin-polarised): 10 min on 32 vCPUs (AMD EPYC).", "phonopy, phonon spectrum and thermal properties from given force constants (20 atoms): 3 s on 4 vCPUs (AMD EPYC).", "phonopy, phonon density of states from given force constants (20 atoms): 2 s on 4 vCPUs (AMD EPYC).", "phonopy, phonon dispersion from given force constants (20 atoms): 2 s on 4 vCPUs (AMD EPYC).", "Together these used 89 vCPU-hours."]}}